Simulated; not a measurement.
{"formula": "InGeTaS5", "space_group": "P-1", "property": "band gap under pressure", "method": {"name": "r²SCAN, from cells of slightly less and more volume with the shape and atoms relaxed, at 0 K", "program": "dft", "known_error": "In our tests of r²SCAN on nine mostly stiff crystals without moments, the gap's dE/d ln V was on average 1.0 eV from the measured one and its dE/dP 7 meV per GPa, though a soft crystal's error per GPa can be many times that."}, "notes": ["The slopes leave out spin–orbit coupling, which can change them."], "caution": "Some of these results are doubtful; see the notes after them.", "structure": {"cell": {"a": 6.913, "b": 6.981, "c": 8.851, "alpha": 79.92, "beta": 73.06, "gamma": 76.56}, "sites": [["In", "2i", -0.0186, 0.4563, 0.2108], ["Ge", "2i", 0.2065, 0.9798, 0.8817], ["Ta", "2i", 0.4765, 0.7614, 0.4977], ["S", "2i", 0.1146, 0.9399, 0.1496], ["S", "2i", 0.2485, 0.0635, 0.4978], ["S", "2i", 0.2588, 0.5596, 0.4692], ["S", "2i", 0.3797, 0.2238, 0.7979], ["S", "2i", 0.3863, 0.6973, 0.7942]], "relaxed_in": "r²SCAN", "starting_structure": "a calculated one from the Open Quantum Materials Database"}, "values": {"gap_slope_with_pressure_meV_per_GPa": null, "gap_slope_with_log_volume_eV": 2.91, "least_direct_gap_slope_with_log_volume_eV": 2.8, "hydrostatic_bulk_modulus_GPa": null}, "ground_state": {"method": "r²SCAN", "program": "dft", "energy_above_hull_meV_per_atom": 97, "band_gap_eV": 0.44, "band_gap_with_spin_orbit_eV": 0.45, "magnetic_order": "none"}, "notes_on_the_results": {"notes": ["With 2% less and more volume (steps of 0.02 in ln V), and the shape and atoms relaxed, the pressure changes by +0.30 and −0.24 GPa, which is a bulk modulus of 13.6 GPa. Each 1% of volume changes a by 0.52%, b by 0.14% and c by 0.45%, and the angles too. Since layers, chains and molecules are too easily squeezed without dispersion forces, that modulus can't be trusted, and nor can a slope per GPa, so neither counts as a result.", "The r²SCAN gap changes by −59 meV when squeezed and by +57 meV when stretched, so dE/d ln V is 2.91 eV and dE/dP is −213.7 meV per GPa.", "The least direct gap changes by −57 meV when squeezed and by +55 meV when stretched, so its dE/d ln V is 2.80 eV and its dE/dP is −205.6 meV per GPa.", "The remaining notes are on the crystal's structure and ground state.", "The crystal's relaxation moved far from the starting structure.", "In r²SCAN, a gap as narrow as this crystal's is often half the real one, or less."]}, "run_times": {"this_property": ["r²SCAN relaxation in a fixed cell, 11 runs (16 atoms, 120 k-points): from 20 s (5 steps) to 86 s (8 steps) on 16 vCPUs (AMD EPYC), summing to 7.9 min.", "r²SCAN single point with band energies, 3 runs (16 atoms, 60 k-points): from 13 s (bands at 50 k-points) to 22 s (bands at 78 k-points) on 16 vCPUs (AMD EPYC), summing to 53 s.", "Together these used 2.3 vCPU-hours."]}}